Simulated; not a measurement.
{"molecule": "TaCl4(NiPr2)", "what": "The cross section and rate for the ionisation of tetrachloro(diisopropylamido)tantalum by electrons, with its polarisability, in the gas", "formula": "C6H14Cl4NTa", "ligands": {"NiPr2": "diisopropylamido"}, "about": "Each species is calculated as one molecule in vacuum, in its lowest form found. Molecules are chosen to fill series, and some have never been made.", "series": ["The ions of TaCl4X, in the gas"], "method": {"structure": "The lowest form found of the neutral, a singlet, from starts that the learned potential OrbMol-v2 proposed. It was relaxed in ωB97X-D3(BJ), in PySCF.", "cross_section": "The binary-encounter-Bethe (BEB) model of Kim and Rudd (Phys. Rev. A 50, 3954), a formula with no fitted constant, on the binding and kinetic energies of Hartree–Fock orbitals from PySCF 2.15.1. Those are in def2-TZVP. The level with the largest share (96%) of the orbital that ωB97X-D3(BJ)'s ion lacks is moved to ωB97M-V's vertical ionisation energy, as is any that lies above that, and the others keep Hartree–Fock's energies, which are often too deep. The rates depend strongly on those levels, so they're rougher than the peak. It's the total over all the ions that a collision gives, but leaves out excitation followed by autoionisation. Orbitals of like energies are listed together. Atoms beyond Ne have that basis uncontracted, and SBKJC core potentials, after Huo and Kim (Chem. Phys. Lett. 319, 576). Ionisation from those cores is left out.", "on_G₀W₀'s_levels": "The same sum, on ωB97X-D3(BJ)'s orbitals in that basis, with their binding energies from PySCF's G₀W₀ (density-fitted, by analytic continuation), and with no level moved. Each estimates a band of the photoelectron spectrum, without spin–orbit coupling, though beyond about 20 eV a real band often breaks up into satellites. Levels that DFT puts deeper than 40 eV only keep DFT's energies, and are marked so. A level's make-up is Löwdin's, in the free atoms' orbitals.", "dipole_and_polarisability": "ωB97M-V without its VV10 term, in PySCF, with all electrons in x2c-TZVPPall and diffuse functions. The polarisability is the electronic part alone, from the dipole in small static fields."}, "checks_against_measurements": ["On 1 measured peak cross section of a transition metal's compound, BEB on Hartree–Fock's levels is off by 0.30 Å² (2.0%), but that is too few to judge. BEB on G₀W₀'s levels is off by 9.7%.", "The rates, and the cross sections away from the peak, aren't checked.", "On 23 measured first photoelectron bands of transition metals' compounds (mostly closed shells), G₀W₀ is off by a mean of 0.25 eV (2.6%) and at most 0.7 eV, which passes the limit of 5% that was set beforehand. Their deeper levels aren't checked.", "On 16 measured polarisabilities (of hydrides, halides, three metallocenes and OsO4), ωB97M-V is off by a mean of 0.31 Å³ (3.6%), which passes the limit of 6% that was set beforehand, as do its trends. It had no case like this one, so this counts as unchecked."], "vertical_ionisation_energy_eV": {"ωB97M-V": 9.19, "PBE0-D3(BJ)": 8.92, "r²SCAN-D4": 8.73, "B2GP-PLYP-D3(BJ)": 9.2}, "Hartree–Fock_orbitals_[binding_eV,kinetic_eV,electrons]": [[10.6, 40.8, 2, "moved to the ionisation energy"], [11.4, 25.9, 2], [12.0, 25.5, 6], [12.6, 27.9, 2], [13.0, 27.1, 2], [13.3, 26.6, 2], [13.5, 30.9, 2], [13.8, 32.9, 2], [13.9, 29.5, 2], [14.1, 23.5, 2], [14.4, 25.0, 4], [14.6, 30.0, 4], [14.9, 27.3, 2], [15.2, 29.4, 4], [15.4, 25.1, 4], [16.0, 28.5, 2], [16.5, 28.8, 2], [17.1, 28.6, 4], [18.1, 31.5, 2], [19.1, 28.5, 2], [21.3, 36.7, 2], [23.3, 35.1, 2], [26.1, 35.0, 4], [27.6, 41.3, 2], [28.8, 15.7, 4], [29.6, 15.5, 4], [29.8, 36.2, 2], [33.9, 45.5, 2], [52.9, 46.5, 6], [91.9, 36.1, 2], [306.4, 435.9, 12], [424.4, 601.8, 2]], "BEB_cross_section_Å²": {"10 eV": 0.111, "12 eV": 0.467, "15 eV": 2.93, "20 eV": 10.3, "30 eV": 21.1, "50 eV": 30.3, "70 eV": 32.4, "100 eV": 31.6, "200 eV": 25.1, "500 eV": 14.7, "1000 eV": 8.87}, "its_peak": {"eV": 76, "Å²": 32.4}, "BEB_rate_coefficient_for_Maxwellian_electrons_m³_per_s": {"kT = 2 eV": {"value": 4.8e-16, "with_the_methods'_highest_and_lowest_ionisation_energies": [4.8e-16, 5.5e-16]}, "kT = 3 eV": {"value": 4.7e-15, "with_the_methods'_highest_and_lowest_ionisation_energies": [4.7e-15, 4.9e-15]}, "kT = 5 eV": {"value": 3.6e-14, "with_the_methods'_highest_and_lowest_ionisation_energies": [3.6e-14, 3.6e-14]}, "kT = 10 eV": {"value": 2.1e-13, "with_the_methods'_highest_and_lowest_ionisation_energies": [2.1e-13, 2.1e-13]}}, "on_G₀W₀'s_levels": {"G₀W₀_levels_[binding_eV,kinetic_eV,electrons,make-up]": [[9.5, 41.4, 2, "42% N 2p, 34% Cl 3p"], [10.4, 26.3, 2, "99% Cl 3p"], [11.0, 25.7, 6, "95% Cl 3p"], [11.5, 28.6, 2, "67% Cl 3p"], [11.8, 27.6, 2, "73% Cl 3p"], [12.3, 27.4, 2, "57% Cl 3p, 24% C 2p"], [12.3, 30.9, 2, "44% Cl 3p, 24% C 2p"], [12.8, 23.9, 2, "74% Cl 3p"], [12.8, 30.0, 2, "32% C 2p, 31% Cl 3p"], [12.9, 33.6, 2, "67% C 2p, 27% H 1s"], [13.2, 23.8, 2, "63% Cl 3p"], [13.2, 27.9, 2, "46% Cl 3p, 26% C 2p"], [13.5, 29.2, 4, "47% Cl 3p"], [13.5, 30.8, 2, "55% C 2p, 30% H 1s"], [13.9, 31.4, 2, "34% C 2p, 22% H 1s"], [14.2, 24.5, 2, "58% Cl 3p"], [14.3, 27.3, 4, "54% C 2p, 32% H 1s"], [14.9, 29.2, 2, "70% C 2p, 26% H 1s"], [15.3, 29.8, 2, "54% C 2p, 26% H 1s"], [15.6, 29.1, 4, "58% C 2p, 21% H 1s"], [16.5, 32.3, 2, "56% C 2p"], [17.4, 29.4, 2, "57% C 2p"], [19.0, 37.0, 2, "31% C 2p, 27% H 1s"], [20.7, 35.9, 2, "28% C 2s, 27% H 1s"], [23.0, 35.9, 4, "48% C 2s, 32% H 1s"], [23.9, 15.8, 4, "92% Cl 3s"], [23.9, 42.3, 2, "39% C 2s, 22% H 1s"], [24.4, 15.8, 2, "91% Cl 3s"], [24.9, 15.7, 2, "82% Cl 3s"], [25.8, 36.9, 2, "59% C 2s"], [28.6, 45.9, 2, "37% N 2s, 32% C 2s"], [47.5, 46.4, 6, "97% Ta 5p", "DFT's"], [82.0, 36.6, 2, "97% Ta 5s", "DFT's"], [280.5, 435.5, 12, "99% C 1s", "DFT's"], [393.3, 601.3, 2, "100% N 1s", "DFT's"]], "BEB_cross_section_Å²": {"10 eV": 0.0609, "12 eV": 0.96, "15 eV": 5.13, "20 eV": 14.0, "30 eV": 26.3, "50 eV": 36.0, "70 eV": 37.7, "100 eV": 36.4, "200 eV": 28.4, "500 eV": 16.4, "1000 eV": 9.9}, "its_peak": {"eV": 71, "Å²": 37.7}, "BEB_rate_coefficient_for_Maxwellian_electrons_m³_per_s": {"kT = 2 eV": 7.6e-16, "kT = 3 eV": 6.9e-15, "kT = 5 eV": 4.9e-14, "kT = 10 eV": 2.6e-13}, "agreement": "Its first level, at 9.51 eV, is 3% above ωB97M-V's vertical ionisation energy. Its peak is 16% above that on Hartree–Fock's levels, and its rate at kT = 3 eV is 48% above theirs."}, "in_ωB97M-V": {"dipole_moment_D": 5.39, "mean_polarisability_Å³": 26.9}, "atoms_in_ωB97X-D3(BJ)_Å": "Ta 0.000 0.000 0.000; Cl 1.994 1.213 0.314; Cl 0.351 0.076 -2.259; Cl -1.036 1.595 1.335; Cl -2.152 -0.851 -0.422; C 2.041 -1.550 2.854; C 0.639 -1.458 2.255; C -0.367 -2.430 2.869; N 0.667 -1.591 0.779; C 1.212 -2.830 0.189; C 2.549 -2.551 -0.497; C 0.197 -3.481 -0.749; H 2.468 -2.556 2.718; H 2.710 -0.813 2.387; H 1.998 -1.348 3.934; H 0.272 -0.434 2.467; H -0.441 -2.262 3.954; H -0.059 -3.475 2.710; H -1.363 -2.288 2.423; H 1.387 -3.519 1.030; H 2.413 -1.881 -1.359; H 3.258 -2.074 0.195; H 2.991 -3.492 -0.861; H -0.760 -3.654 -0.238; H 0.002 -2.846 -1.627; H 0.588 -4.446 -1.107", "run_times": ["ωB97X-D3(BJ) relaxations of a neutral species, with its vibrations, and its single points in four functionals and with spin–orbit coupling, and its ions at that structure, its Hartree–Fock orbitals and its dipole in small fields, in PySCF (26 atoms): 2,409 s on 16 vCPUs (AMD EPYC).", "ωB97X-D3(BJ) single points of a neutral and its cation, with the neutral's Hartree–Fock orbitals and G0W0 levels, in PySCF (26 atoms): 1,050 s on 16 vCPUs (AMD EPYC)."]}